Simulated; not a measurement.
{"formula": "CoGaAlO4", "space_group": "P4_122", "property": "refractive index and optical absorption", "method": {"name": "r²SCAN+U by independent particles, moved to HSE06's gap, without excitons, local fields, phonons or spin–orbit coupling", "program": "dft", "known_error": "We have no test on magnets, and in our tests on 54 other crystals with direct gaps over 1.2 eV, it missed the refractive index measured below the gap by 3% on average."}, "notes": ["In a magnet one shift for all transitions is crude, and those within an ion's own shell, which colour many such crystals, are missing.", "The onsets share the error of HSE06's gap. In our tests on 44 magnetic insulators of 3d metals, HSE06 missed the measured gap, mostly an edge of absorption, by 0.7 eV on average, and was usually too wide.", "The remaining notes are on the crystal's structure and ground state.", "In our tests on oxides, the gap in r²SCAN with a U missed measured ones by 0.5 eV on average, and was about as often too wide as too narrow.", "r²SCAN+U can choose the wrong magnetic order, or give one to a crystal that really has none."], "structure": {"cell": {"a": 5.824, "c": 8.22}, "sites": [["Co", "4c", 0.2498, 0.2498, 0.375], ["Ga", "4a", 0, 0.2556, 0], ["Al", "4b", 0.5, 0.2558, 0], ["O", "8d", 0.0319, 0.258, 0.7589], ["O", "8d", 0.2582, 0.4778, 0.9826]], "relaxed_in": "r²SCAN+U (U = 2.3 eV on Co)", "starting_structure": "a calculated one from the Open Quantum Materials Database"}, "values": {"refractive_index_at_long_wavelengths": 1.85, "electronic_permittivity": 3.43, "refractive_index_at_589_nm": 1.88, "birefringence_at_long_wavelengths": 0.0, "birefringence_at_589_nm": 0.0, "abbe_number": 45, "onset_of_direct_absorption_at_1_per_μm_eV": 4.81, "onset_above_band_gap_eV": 0.64, "onset_of_direct_absorption_at_10_per_μm_eV": 5.05, "direct_absorption_at_589_nm_per_μm": 0, "efficiency_of_an_ideal_solar_cell_0.5_μm_thick_by_direct_absorption_percent": 0.0}, "ground_state": {"method": "r²SCAN+U", "program": "dft", "energy_above_hull_meV_per_atom": 4, "magnetic_order": "antiferromagnetic"}, "notes_on_the_results": {"notes": ["Every transition is moved up by 0.83 eV, which makes the least direct gap 4.16 eV, as in HSE06. That is also its band gap.", "The transition across r²SCAN+U's least direct gap, at Γ, is forbidden or nearly so: its Kane energy 2|p|²/m is under 0.01 eV. The first transition at that point whose mean Kane energy is 1 eV or more lies 0.61 eV higher.", "Direct absorption that is under 1 per μm, but can still matter in a thick piece, begins at the least direct gap of 4.16 eV.", "The polarisations' onsets lie close together: their spread, from where one reaches 1 per μm to where all do, is 0.01 eV.", "Up to 11 eV, the mean ε₂, smoothed by 0.1 eV, has peaks of 0.98 at 5.2 eV, 2.7 at 7.5 eV, 2.4 at 8.7 eV and 2.6 at 9.6 eV."]}, "run_times": {"this_property": ["HSE06 single point (28 atoms, 32 k-points, spin-polarised): 86 s on 16 vCPUs (AMD EPYC).", "r²SCAN+U single point with independent-particle optics (28 atoms, 150 k-points, 75-point k-mesh for the optics, 202 bands, k·p interpolation between the k-points, spin-polarised): 80 s on 16 vCPUs (AMD EPYC).", "r²SCAN+U single point with independent-particle optics (28 atoms, 150 k-points, 1 k-point for the optics, 60 empty bands, spin-polarised): 91 s on 16 vCPUs (AMD EPYC).", "Together these used 69 vCPU-minutes."]}}